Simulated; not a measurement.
{"formula": "LaYIrZn", "space_group": "F-43m", "property": "Mössbauer parameters", "of": {"nucleus": "193Ir"}, "method": {"name": "r²SCAN", "program": "dft", "known_error": "In our tests its isomer shifts missed 7 measured ones by 0.12 mm/s on average, of a range of 2.5, but none was in an alloy."}, "notes": ["The parameters are for atoms at rest. They are calculated with harder PAW data than usual. Velocities are for the γ ray of 73 keV.", "The isomer shift is against Ir metal, from the density at the nucleus by a straight line that is fitted to the measured shifts of 7 sites. So few sites make the known error itself unsure, and five of them are complex ions, which we calculated in salts of our own choice.", "The values leave out spin–orbit coupling."], "values": {"sites": {"Ir": {"isomer_shift_mm_per_s": 1.74, "quadrupole_splitting_mm_per_s": 0}}}, "structure": {"cell": {"a": 7.133}, "sites": [["La", "4a", 0, 0, 0], ["Y", "4b", 0.5, 0.5, 0.5], ["Ir", "4c", 0.25, 0.25, 0.25], ["Zn", "4d", 0.75, 0.75, 0.75]], "relaxed_in": "r²SCAN", "starting_structure": "a calculated one from the Alexandria database"}, "ground_state": {"method": "r²SCAN", "program": "dft", "energy_above_hull_meV_per_atom": 107, "magnetic_order": "none"}, "notes_on_the_results": {"notes": ["By Löwdin's projections, Ir's d orbitals hold 8.13 electrons. These counts move charge from anions to cations, so they compare only between sites with like neighbours, and to about 0.03 electron."]}, "run_times": {"this_property": ["r²SCAN single point with electric field gradients, 2 runs (4 atoms, 800 eV cutoff): 28 s (16×16×16 k-mesh) and 91 s (22×22×22 k-mesh) on 4 vCPUs (AMD EPYC).", "r²SCAN single point (4 atoms, 13×13×13 k-mesh): 15 s on 4 vCPUs (AMD EPYC).", "Together these used 8.9 vCPU-minutes."]}}